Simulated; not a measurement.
{"formula": "SrMo6Se4S4", "space_group": "P1", "property": "electric field gradients and quadrupole couplings", "method": {"name": "r²SCAN", "program": "dft", "known_error": "In our tests on 74 crystals, 83 quadrupole couplings of various elements lay typically 10% from the measured ones, and within 25% four times in five, though small ones can be far off."}, "notes": ["The gradients are for atoms at rest. Vzz is the tensor's principal value of largest size. A coupling is the size of eQVzz/h, for the isotope's tabulated quadrupole moment Q (Stone, IAEA, INDC(NDS)-0833, 2021). A site's number counts its element's sites in the structure's order."], "caution": "Some of these results are doubtful; see the notes after them.", "structure": {"cell": {"a": 6.798, "b": 6.747, "c": 6.751, "alpha": 91.43, "beta": 89.99, "gamma": 91.03}, "sites": [["Sr", "1a", 0, 0, 0], ["Mo", "1a", 0.2516, 0.4013, 0.4433], ["Mo", "1a", 0.4427, 0.546, 0.7541], ["Mo", "1a", 0.4653, 0.7489, 0.4205], ["Mo", "1a", 0.5783, 0.2229, 0.5799], ["Mo", "1a", 0.599, 0.4277, 0.2478], ["Mo", "1a", 0.7824, 0.5723, 0.5609], ["Se", "1a", 0.1436, 0.733, 0.6195], ["Se", "1a", 0.2715, 0.5961, 0.1217], ["Se", "1a", 0.3931, 0.1007, 0.252], ["Se", "1a", 0.7672, 0.3757, 0.8806], ["S", "1a", 0.2687, 0.2238, 0.7422], ["S", "1a", 0.639, 0.8632, 0.7285], ["S", "1a", 0.7754, 0.7454, 0.2582], ["S", "1a", 0.888, 0.2612, 0.3891]], "relaxed_in": "r²SCAN", "starting_structure": "a guess, made by putting other elements into another crystal's structure, and relaxing or resizing it with learned potentials"}, "values": {"sites": {"Sr": {"Vzz_1e21_V_per_m2": -5.91, "asymmetry": 0.22, "isotope": "87Sr", "quadrupole_coupling_size_MHz": 43.6, "highest_NQR_line_MHz": 7.24}, "Mo1": {"Vzz_1e21_V_per_m2": 4.95, "asymmetry": 0.46, "isotope": "95Mo", "quadrupole_coupling_size_MHz": 2.63, "highest_NQR_line_MHz": 0.76}, "Mo2": {"Vzz_1e21_V_per_m2": -4.05, "asymmetry": 0.71, "isotope": "95Mo", "quadrupole_coupling_size_MHz": 2.16, "highest_NQR_line_MHz": 0.599}, "Mo3": {"Vzz_1e21_V_per_m2": 3.76, "asymmetry": 0.14, "isotope": "95Mo", "quadrupole_coupling_size_MHz": 2.0, "highest_NQR_line_MHz": 0.597}, "Mo4": {"Vzz_1e21_V_per_m2": 5.15, "asymmetry": 0.96, "isotope": "95Mo", "quadrupole_coupling_size_MHz": 2.74, "highest_NQR_line_MHz": 0.728}, "Mo5": {"Vzz_1e21_V_per_m2": -3.71, "asymmetry": 0.6, "isotope": "95Mo", "quadrupole_coupling_size_MHz": 1.97, "highest_NQR_line_MHz": 0.558}, "Mo6": {"Vzz_1e21_V_per_m2": -2.68, "asymmetry": 0.87, "isotope": "95Mo", "quadrupole_coupling_size_MHz": 1.42, "highest_NQR_line_MHz": 0.384}, "Se1": {"Vzz_1e21_V_per_m2": -5.81, "asymmetry": 0.92}, "Se2": {"Vzz_1e21_V_per_m2": -7.98, "asymmetry": 0.79}, "Se3": {"Vzz_1e21_V_per_m2": -7.98, "asymmetry": 0.68}, "Se4": {"Vzz_1e21_V_per_m2": -8.52, "asymmetry": 0.95}, "S1": {"Vzz_1e21_V_per_m2": 2.93, "asymmetry": 0.21, "Vzz_axis": "at 78° to its shortest bond (to Mo)", "isotope": "33S", "quadrupole_coupling_size_MHz": 4.91, "highest_NQR_line_MHz": 2.48}, "S2": {"Vzz_1e21_V_per_m2": -3.36, "asymmetry": 0.99, "isotope": "33S", "quadrupole_coupling_size_MHz": 5.63, "highest_NQR_line_MHz": 3.24}, "S3": {"Vzz_1e21_V_per_m2": 2.13, "asymmetry": 0.16, "Vzz_axis": "at 80° to its shortest bond (to Mo)", "isotope": "33S", "quadrupole_coupling_size_MHz": 3.58, "highest_NQR_line_MHz": 1.8}, "S4": {"Vzz_1e21_V_per_m2": 3.11, "asymmetry": 0.51, "Vzz_axis": "at 33° to its shortest bond (to Mo)", "isotope": "33S", "quadrupole_coupling_size_MHz": 5.21, "highest_NQR_line_MHz": 2.72}}}, "ground_state": {"method": "r²SCAN", "program": "dft", "energy_above_hull_meV_per_atom": 0, "magnetic_order": "none"}, "notes_on_the_results": {"notes": ["By Löwdin's projections, S1's p orbital along the axis of Vzz holds 1.46 electrons, and the two across it 1.52 each on average; S2's p orbital along the axis of Vzz holds 1.58 electrons, and the two across it 1.51 each on average; S4's p orbital along the axis of Vzz holds 1.48 electrons, and the two across it 1.55 each on average. These counts move charge from anions to cations, so they compare only between sites with like neighbours, and to about 0.03 electron. In our tests an imbalance of under 0.2 electron followed the gradient poorly.", "At Sr, Mo1, Mo2, Mo3, Mo4, Mo5, Mo6, Se1, Se2, Se3 and Se4, a coarser mesh of k-points may change the gradient by up to a quarter, or by 0.04 × 10²¹ V/m² where it is small.", "Where the asymmetry is near 1, Vzz's sign and axis say little.", "The remaining notes are on the crystal's structure and ground state.", "The ground state's bands, in r²SCAN, touch or overlap only slightly, and that functional can close a real gap."]}, "run_times": {"this_property": ["r²SCAN single point with electric field gradients, 2 runs (15 atoms): 43 s (288 k-points) and 81 s (640 k-points) on 16 vCPUs (AMD EPYC).", "r²SCAN single point (15 atoms, 288 k-points): 59 s on 16 vCPUs (AMD EPYC).", "Together these used 49 vCPU-minutes."]}}